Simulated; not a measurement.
{"formula": "Ra4PbO5", "space_group": "I4", "property": "refractive index and optical absorption", "method": {"name": "r²SCAN by independent particles, moved to HSE06's gap, without excitons, local fields, phonons or spin–orbit coupling", "program": "dft", "known_error": "In our tests on 54 crystals with direct gaps over 1.2 eV, it missed the refractive index measured below the gap by 3% on average, while Abbe numbers were about a quarter too high, and absorption near the edge was often only half the measured."}, "notes": ["If p, d or f levels of Pb form a band edge, spin–orbit coupling mixes them, which can brighten a weak or forbidden transition, though not one that parity forbids, and can shrink the spread between polarisations.", "The onsets share the error of HSE06's gap. In our tests on 150 semiconductors to which it gave 1 to 4 eV, HSE06 missed the measured gap by 0.3 eV on average, and was up to about 1 eV too narrow in ionic ones.", "Coordinates of k are in the reciprocal axes of the conventional cell.", "The remaining notes are on the crystal's structure and ground state.", "Nearly all the compounds of Ra from which the hull is built are copies of like elements' compounds, so a missing competing phase is likelier than usual.", "The gap in r²SCAN is typically 20 to 30% too narrow, by our tests."], "caution": "Some of these results are doubtful; see the notes after them.", "values": {"refractive_index_at_long_wavelengths": 2.11, "electronic_permittivity": 4.45, "refractive_index_at_589_nm": 2.19, "refractive_index_at_589_nm_by_polarisation": {"across c": 2.21, "along c": 2.14}, "birefringence_at_long_wavelengths": 0.056, "birefringence_at_589_nm": 0.073, "abbe_number": 18, "onset_of_direct_absorption_at_1_per_μm_eV": 3.83, "onset_above_band_gap_eV": 0.34, "onset_of_direct_absorption_at_10_per_μm_eV": 4.21, "direct_absorption_at_589_nm_per_μm": 0, "efficiency_of_an_ideal_solar_cell_0.5_μm_thick_by_direct_absorption_percent": 0.2}, "structure": {"cell": {"a": 8.811, "c": 5.767}, "sites": [["Ra", "8c", 0.1047, 0.2969, 0], ["Pb", "2a", 0, 0, 0.4949], ["O", "2a", 0, 0, 0.1241], ["O", "8c", 0.0941, 0.2979, 0.4991]], "relaxed_in": "r²SCAN", "starting_structure": "a guess, made by putting other elements into another crystal's structure, with its cell estimated from like compounds, by learned potentials and a fit to DFT's volumes"}, "ground_state": {"method": "r²SCAN", "program": "dft", "energy_above_hull_meV_per_atom": 32, "magnetic_order": "none"}, "notes_on_the_results": {"notes": ["Every transition is moved up by 0.72 eV, which makes the least direct gap 3.81 eV, as in HSE06. The band gap in HSE06 is 3.49 eV, and without phonons nothing is absorbed between the two.", "The transition across r²SCAN's least direct gap, at the zone-boundary point k = (0.5, 0.5, 0), is weak: its Kane energy 2|p|²/m is 0.21 eV, as a mean over polarisations (0.32 across c and 0.00 along c). The first transition at that point whose mean Kane energy is 1 eV or more lies 0.87 eV higher.", "Some polarisation reaches 1 per μm at 3.81 eV, and at 4.16 eV all of them do, a spread of 0.34 eV. By axis, it is first reached at 3.81 eV across c and 4.16 eV along c.", "Up to 11 eV, the mean ε₂, smoothed by 0.1 eV, has a peak of 5.8 at 5.1 eV.", "Spin–orbit coupling, which is left out, narrows the least direct gap by 0.11 eV, and may move the onsets by as much.", "The remaining notes are on the crystal's structure and ground state.", "The crystal's relaxation moved far from the starting structure."]}, "run_times": {"this_property": ["HSE06 single point with band energies (10 atoms, 45 k-points, bands at 4 k-points): 25 s on 16 vCPUs (Intel Xeon).", "r²SCAN single point with independent-particle optics, 2 runs (10 atoms, 96 k-points): 42 s (1 k-point for the optics, 40 empty bands) and 13 min (63 empty bands, k·p interpolation between the k-points) on 4 vCPUs (Intel Xeon).", "Together these used 63 vCPU-minutes."]}}